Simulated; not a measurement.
{"formula": "CeIr2Si2", "space_group": "I4/mmm", "property": "surface energy and work function", "of": {"face": "(1 0 1)", "termination": "half a plane of Ce, with Ir at 0.95 Å beneath it as cut"}, "method": {"name": "r²SCAN on a slab", "program": "dft", "known_error": "In our r²SCAN tests on four faces of Fe and Ni, work functions were 0.25 to 1.0 eV too low, and Fe's mean surface energy matched measurement; other magnets' are untested."}, "notes": ["The slab was started in the crystal's magnetic order, and no other was tried at the face.", "Its f electrons can settle in other orbitals than the crystal's, which isn't checked directly. In our tests that moved a metal's surface energy by about 0.1 J/m², and made an oxide's far too high.", "The surface stress is rough: in our test on one face of a metal, it went from 0.8 to 1.9 N/m with the mesh and the thickness.", "The moments are sizes, for each element's outermost atoms, however deep those lie. Each is within a sphere whose radius is about 0.4 of its atom's shortest bond, so a change in that bond at the face changes the value by that alone.", "The cut leaves half of one plane on each side, and a face that ends in a whole plane can have very different values.", "The cut breaks 17.9 Ce–Ir (3.25 to 3.26 Å), 17.9 Ce–Si (3.16 Å), 8.9 Ir–Ir (2.90 Å) and 8.9 Ir–Si (2.41 Å) bonds per nm², for the two new faces together.", "The slab is bare and stoichiometric. A learned potential (PET-OMat) chose its cut and starting positions, from which r²SCAN relaxed it. A reconstruction may have been missed, and no other thickness was tried.", "The values leave out spin–orbit coupling.", "The remaining notes are on the crystal's structure and ground state.", "r²SCAN leaves the 4f electron of trivalent Ce at the Fermi level, which can make an insulator a metal. A partly filled 4f shell has several states in r²SCAN, and a calculation can end in one that is up to 0.1 eV per atom above the lowest.", "r²SCAN can give a metal moments that are too large, or that the real one lacks, and can choose the wrong order."], "values": {"surface_energy_J_per_m2": 1.93, "work_function_eV": 2.67, "tensile_surface_stress_averaged_over_directions_N_per_m": 0.3, "outer_atoms_move_out_from_slab_middle_A": {"Ce": -0.07}, "moment_within_spheres_of_topmost_atoms_μB": {"Ce": 1.04}, "their_moment_within_spheres_in_the_crystal_μB": {"Ce": 0.76}}, "structure": {"cell": {"a": 4.098, "c": 10.125}, "sites": [["Ce", "2a", 0, 0, 0], ["Ir", "4d", 0, 0.5, 0.25], ["Si", "4e", 0, 0, 0.3753]], "relaxed_in": "r²SCAN", "starting_structure": "a measured one from the Crystallography Open Database", "slab": {"atoms": 40, "thickness_A": 15.2, "surface_cell": {"a": 5.83, "b": 8.2, "gamma": 110.6}}}, "ground_state": {"method": "r²SCAN", "program": "dft", "energy_above_hull_meV_per_atom": 0, "magnetic_order": "antiferromagnetic"}, "notes_on_the_results": {"notes": ["Another cut of this face gives 1.87 J/m²."]}, "run_times": {"this_property": ["The learned potential PET-OMat, first guess at the structure, which DFT may not use (20 atoms): 9 s on 4 vCPUs (AMD EPYC).", "The learned potential PET-OMat, screening and relaxations of candidate slabs, 4 runs: from 46 s (at most 129 atoms, 3 faces) to 1.7 min (at most 96 atoms, 7 faces) on 16 vCPUs, summing to 4.8 min.", "r²SCAN relaxation in a fixed cell, 6 runs (spin-polarised, cell with vacuum): from 2.1 min (60 atoms, 20 k-points, 5 steps) to 8.6 min (40 atoms, 35 k-points, 5 steps) on 16 vCPUs, summing to 26 min.", "r²SCAN single point, 9 runs (spin-polarised): from 2.4 min (40 atoms, 49 k-points, cell with vacuum) to 35 min (60 atoms, 42 k-points, cell with vacuum) on 16 vCPUs, summing to 90 min.", "Together these used 32 vCPU-hours.", "These runs were for 6 cuts of its faces together."]}}